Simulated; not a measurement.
{"material": "amorphous SiO₂/largely crystalline HfO₂ with an oxide layer of 50% Dy and 50% Zr, at 3.6×10¹⁴ cations/cm²", "family": "thinner and thicker dipole layers between amorphous silica and largely crystalline hafnia", "design": {"dopant": "Dy", "codopant": "Zr", "share": 50, "cations": 4}, "added_cations_1e14_per_cm2": {"Dy": 1.81, "Zr": 1.81}, "method": "Learned potentials made this structure. NEP89 quenched the two films, and PET-MAD relaxed them, and then, with every mass set to 25 u, melted the middle of the stack at 5000 K, held it at 3200 K for 4.5 ps, cooled it to 1400 K in 9 ps and then to 100 K, and relaxed it. r²SCAN in our DFT code at 500 eV (PAW, Γ point, dipole correction) then relaxed it for up to 12 steps, towards 0.12 eV/Å. Atoms tagged 0 stayed where the potentials put them, and those tagged 2 moved as one body. The undoped stacks' and crystalline oxides' values were calculated beforehand in our DFT code, with the same PAW files. A threshold shift is the vacuum step of a blank, which is the same stack with a layer of HfO₂, less this stack's. The learned potential is poor for open 4f shells, so it melted Y in place of Dy, and only the DFT relaxation tells the two apart. There Dy is trivalent, with its 4f electrons held in the core, so their levels are left out of the gap. The blank's layer has as many cations as this one. What HSE06 adds to the blank is taken from a blank with eight. No cell was tested for whether bonds still join the silica to the hafnia.", "check_against_measurements": "At this dose the method failed its check. With La, Al and Y, mean shifts from the blank were 0.165 V off, where predicting no shift gives 0.166, though the three came out in the measured order. From the stack with no layer, which wasn't the check's zero, they were 0.05 V off. The measured values were interpolated or scaled from other doses, and the other elements and quantities are unchecked at this one. Measured with Dy alone, in other stacks: about −0.25 V from a 1 nm cap, of which an unknown share reached the interface (Van Elshocht et al., Journal of Vacuum Science and Technology B 27, 209, 2009). No measured shift was compared for Zr.", "limits": "There is no silicon channel, gate metal or fixed charge, and the layer was put at the interface by hand. The potentials have no explicit long-range electrostatics. PET-MAD's energies favour large dipoles more than r²SCAN's do, so it probably exaggerates differences between layers. The slab's free faces can set its gap. The melt's height is fixed by an assumed volume for each oxide, which the added thickness mostly repeats.", "note": "This is one small glass. Its step scatters from glass to glass by 0.6 to 1.2 V, depending on the layer, so only the mean of many is a prediction. A state's shares are as our DFT code divides it among the atoms, and another division would give other shares.", "caution": "Some of these results are doubtful; see the notes after them.", "zero_of_the_shifts": "The blank only adds HfO₂ to HfO₂, which should shift nothing, yet its vacuum step lies 0.21 ± 0.05 V from that of the stack with no layer, for an unknown cause. So the zero of these shifts is unsure by about that much, and those from the blank were mostly more negative than the measured ones. This layer's mean shift is negative from the blank and positive from the stack with no layer, so the calculation doesn't show which way it moves a threshold.", "threshold_shift_of_all_cells_V": {"mean": -0.064, "standard_error": 0.065, "cells": 128, "mean_from_the_stack_with_no_layer": 0.15}, "r2SCAN": {"vacuum_step_hafnia_less_silica_eV": -1.615, "slab_gap_eV": 4.287, "highest_filled_state_shares": {"O": 0.95, "Si": 0.0, "Hf": 0.05, "Zr": 0.0, "Dy": 0.01}, "lowest_empty_state_shares": {"O": 0.39, "Si": 0.0, "Hf": 0.61, "Zr": 0.0, "Dy": 0.0}, "threshold_shift_V": 0.952, "largest_force_left_eV_per_angstrom": 0.102, "dopants": {"Dy": {"effective_coordination_number": 7.08, "oxygen_bond_angstrom": 2.334, "share_of_its_oxygens_on_Si": 0.53, "share_of_its_oxygens_on_Hf": 0.8}, "Zr": {"effective_coordination_number": 5.09, "oxygen_bond_angstrom": 2.076, "share_of_its_oxygens_on_Si": 0.55, "share_of_its_oxygens_on_Hf": 0.45}}, "Si_O_Si_bridges": 42, "oxygens_on_one_Si": 12, "O_O_bonds": 0}, "structure_from_the_learned_potentials": {"cell_angstrom": [10.5, 10.5, 28.0], "elements": "O O O O O O O O O Si O O Si Si O Si Si Si O O O O O O O Si O O O O O Si O O O O O O O O O O Si Si Si O Si O O O Si O O O Si Si O O Si Si Si O Si O Si Si O O Si O Si Si O Hf O O Hf Hf Hf O O Hf Hf O O O O Hf O O O O Hf Hf Hf Hf Hf O O O O Hf Hf O O O Hf O Hf O O O Hf Hf O O Hf O O Hf O Hf O O O Hf Hf O O O O O O Hf O O O O O O O O O O O O O O O O Zr Zr O Dy Dy", "tags": "01101110110101000101001000100111001000011100110111111101000100000100111121112212122111121122111111222112222212221121222222121221111122122212111111111111111", "positions_angstrom": [[2.528, 2.356, 7.933], [2.518, 7.77, 11.155], [7.729, 0.019, 12.335], [9.384, 2.866, 5.66], [4.964, 2.863, 12.979], [0.144, 6.254, 12.168], [0.096, 10.004, 15.144], [5.701, 1.542, 8.319], [4.526, 1.898, 10.592], [2.429, 8.545, 9.725], [9.777, 0.232, 5.93], [9.786, 8.17, 10.504], [1.121, 2.605, 8.707], [9.295, 3.468, 13.309], [4.651, 5.591, 5.391], [5.046, 5.304, 8.545], [5.757, 1.38, 6.706], [10.121, 9.62, 9.848], [10.267, 6.33, 7.746], [0.363, 3.551, 12.575], [6.161, 8.542, 8.048], [0.676, 4.146, 8.551], [4.45, 8.135, 13.034], [8.3, 8.687, 6.379], [2.06, 7.514, 8.531], [2.782, 2.344, 6.315], [2.363, 7.084, 13.77], [6.246, 7.569, 5.605], [6.214, 5.723, 7.513], [8.036, 6.765, 11.756], [1.26, 9.699, 9.792], [9.51, 6.678, 11.093], [2.756, 3.814, 5.627], [6.211, 10.37, 6.231], [7.155, 1.912, 10.333], [10.495, 1.789, 7.866], [9.468, 9.701, 8.385], [2.093, 6.323, 6.222], [4.251, 1.66, 6.093], [3.914, 9.094, 9.378], [1.092, 2.237, 10.328], [6.102, 8.697, 10.788], [6.706, 8.83, 6.551], [8.045, 3.649, 6.247], [2.867, 8.214, 12.682], [2.658, 1.818, 12.393], [3.29, 5.213, 6.209], [5.915, 5.189, 12.449], [9.464, 0.441, 10.554], [4.914, 6.642, 9.47], [4.275, 1.632, 12.165], [5.57, 3.994, 9.392], [6.714, 7.195, 13.877], [8.388, 4.822, 13.392], [1.117, 7.121, 7.26], [8.204, 1.155, 11.286], [1.428, 1.684, 5.666], [7.371, 4.934, 5.419], [9.78, 4.975, 8.512], [1.103, 2.077, 11.969], [6.162, 5.963, 5.908], [6.855, 2.518, 6.27], [9.676, 9.382, 6.814], [8.59, 4.231, 7.687], [10.389, 1.69, 6.234], [5.335, 8.248, 9.437], [3.717, 4.89, 7.74], [0.492, 8.458, 6.569], [7.258, 5.987, 12.943], [9.358, 5.478, 9.985], [5.741, 2.394, 9.663], [4.583, 4.432, 12.965], [3.48, 9.161, 22.609], [3.335, 3.664, 15.968], [10.232, 2.7, 18.08], [5.742, 5.891, 16.566], [1.731, 2.761, 22.179], [1.732, 8.01, 22.177], [0.081, 4.282, 16.844], [6.983, 6.72, 22.546], [2.091, 3.318, 17.516], [3.48, 5.346, 21.078], [5.231, 8.009, 22.178], [4.22, 4.878, 14.51], [3.233, 6.441, 16.812], [7.14, 2.815, 18.479], [6.704, 5.586, 18.928], [10.485, 0.096, 21.078], [8.58, 8.593, 17.164], [1.199, 8.34, 17.55], [10.479, 3.911, 22.602], [5.23, 9.476, 20.789], [1.556, 1.656, 18.462], [5.371, 1.684, 18.449], [5.004, 6.73, 18.352], [10.286, 9.562, 17.086], [6.888, 4.514, 17.309], [5.376, 8.374, 17.008], [10.482, 6.722, 22.545], [3.482, 1.471, 22.551], [1.732, 4.225, 20.787], [6.18, 9.189, 12.749], [3.548, 9.647, 17.353], [8.734, 9.48, 20.785], [1.733, 1.498, 20.597], [8.734, 6.751, 20.591], [8.731, 2.759, 22.172], [10.482, 9.163, 22.603], [8.647, 1.514, 18.494], [6.978, 3.91, 22.598], [5.228, 1.497, 20.591], [6.982, 1.47, 22.542], [6.963, 9.648, 16.695], [2.01, 6.752, 18.392], [5.231, 6.748, 20.594], [3.234, 9.318, 15.431], [5.23, 2.76, 22.172], [8.731, 4.228, 20.784], [8.737, 1.5, 20.589], [10.481, 5.345, 21.077], [1.734, 6.747, 20.594], [6.982, 0.093, 21.076], [8.573, 0.667, 16.672], [3.481, 3.912, 22.605], [8.696, 4.718, 16.627], [6.98, 5.345, 21.077], [3.481, 0.094, 21.083], [0.432, 5.509, 18.337], [1.751, 0.386, 16.966], [1.36, 4.632, 15.207], [3.567, 5.484, 19.05], [10.392, 0.256, 18.876], [1.734, 9.474, 20.785], [8.733, 8.012, 22.174], [6.962, 0.26, 18.864], [3.481, 6.72, 22.549], [10.482, 1.47, 22.549], [5.229, 4.226, 20.783], [3.47, 0.747, 18.88], [6.982, 9.161, 22.602], [7.023, 9.815, 14.742], [4.912, 0.26, 12.678], [5.001, 3.244, 17.138], [9.445, 2.784, 14.751], [0.383, 1.027, 12.972], [3.164, 4.728, 12.216], [2.215, 9.63, 12.947], [5.193, 0.4, 16.974], [3.565, 8.23, 18.802], [2.921, 2.017, 15.094], [1.974, 0.238, 14.564], [1.556, 5.348, 13.243], [8.606, 2.345, 12.348], [4.489, 7.136, 15.12], [8.936, 0.652, 14.274]]}, "structure_after_r2SCAN": {"cell_angstrom": [10.5, 10.5, 28.0], "elements": "O O O O O O O O O Si O O Si Si O Si Si Si O O O O O O O Si O O O O O Si O O O O O O O O O O Si Si Si O Si O O O Si O O O Si Si O O Si Si Si O Si O Si Si O O Si O Si Si O Hf O O Hf Hf Hf O O Hf Hf O O O O Hf O O O O Hf Hf Hf Hf Hf O O O O Hf Hf O O O Hf O Hf O O O Hf Hf O O Hf O O Hf O Hf O O O Hf Hf O O O O O O Hf O O O O O O O O O O O O O O O O Zr Zr O Dy Dy", "tags": "01101110110101000101001000100111001000011100110111111101000100000100111121112212122111121122111111222112222212221121222222121221111122122212111111111111111", "positions_angstrom": [[2.528, 2.356, 7.933], [2.47, 7.76, 11.085], [7.69, 0.036, 12.247], [9.384, 2.866, 5.66], [4.936, 2.903, 12.91], [0.108, 6.275, 12.122], [-0.053, 9.971, 14.949], [5.701, 1.542, 8.319], [4.524, 1.894, 10.554], [2.421, 8.574, 9.682], [9.777, 0.232, 5.93], [9.79, 8.209, 10.499], [1.121, 2.605, 8.707], [9.298, 3.516, 13.229], [4.651, 5.591, 5.391], [5.046, 5.304, 8.545], [5.757, 1.38, 6.706], [10.133, 9.65, 9.836], [10.267, 6.33, 7.746], [0.335, 3.583, 12.46], [6.161, 8.542, 8.048], [0.676, 4.146, 8.551], [4.387, 8.199, 12.913], [8.3, 8.687, 6.379], [2.06, 7.514, 8.531], [2.782, 2.344, 6.315], [2.309, 7.133, 13.654], [6.246, 7.569, 5.605], [6.214, 5.723, 7.513], [8.011, 6.823, 11.716], [1.266, 9.74, 9.75], [9.482, 6.714, 11.054], [2.756, 3.814, 5.627], [6.211, 10.37, 6.231], [7.175, 1.984, 10.3], [10.495, 1.789, 7.866], [9.468, 9.701, 8.385], [2.093, 6.323, 6.222], [4.251, 1.66, 6.093], [3.909, 9.115, 9.352], [1.081, 2.225, 10.298], [6.105, 8.711, 10.735], [6.706, 8.83, 6.551], [8.045, 3.649, 6.247], [2.801, 8.274, 12.585], [2.637, 1.846, 12.334], [3.29, 5.213, 6.209], [5.884, 5.207, 12.308], [9.474, 0.481, 10.527], [4.899, 6.647, 9.46], [4.252, 1.652, 12.124], [5.57, 4.007, 9.394], [6.615, 7.168, 13.807], [8.34, 4.83, 13.289], [1.117, 7.121, 7.26], [8.194, 1.18, 11.233], [1.428, 1.684, 5.666], [7.371, 4.934, 5.419], [9.78, 4.975, 8.512], [1.088, 2.11, 11.923], [6.162, 5.963, 5.908], [6.855, 2.518, 6.27], [9.676, 9.382, 6.814], [8.59, 4.231, 7.687], [10.389, 1.69, 6.234], [5.317, 8.248, 9.412], [3.717, 4.89, 7.74], [0.492, 8.458, 6.569], [7.206, 6.002, 12.855], [9.324, 5.496, 9.967], [5.74, 2.411, 9.644], [4.526, 4.463, 12.769], [3.288, 9.152, 22.361], [3.176, 3.746, 15.797], [10.048, 2.674, 17.796], [5.54, 5.837, 16.357], [1.539, 2.751, 21.931], [1.54, 8.0, 21.929], [-0.134, 4.221, 16.508], [6.791, 6.711, 22.298], [1.912, 3.318, 17.301], [3.288, 5.336, 20.831], [5.039, 7.999, 21.93], [4.021, 4.936, 14.267], [3.042, 6.373, 16.565], [6.963, 2.794, 18.245], [6.534, 5.577, 18.707], [10.293, 0.086, 20.83], [8.428, 8.585, 17.02], [1.089, 8.366, 17.334], [10.287, 3.901, 22.355], [5.038, 9.466, 20.542], [1.376, 1.664, 18.217], [5.186, 1.668, 18.202], [4.821, 6.697, 18.139], [10.133, 9.539, 16.882], [6.715, 4.501, 17.101], [5.219, 8.343, 16.815], [10.29, 6.712, 22.297], [3.29, 1.461, 22.304], [1.54, 4.215, 20.539], [6.132, 9.211, 12.682], [3.363, 9.616, 17.162], [8.542, 9.47, 20.538], [1.541, 1.489, 20.349], [8.542, 6.741, 20.343], [8.539, 2.749, 21.924], [10.29, 9.153, 22.355], [8.478, 1.518, 18.265], [6.786, 3.9, 22.35], [5.036, 1.487, 20.343], [6.79, 1.46, 22.294], [6.81, 9.622, 16.55], [1.814, 6.7, 18.123], [5.039, 6.738, 20.346], [3.097, 9.309, 15.248], [5.038, 2.75, 21.924], [8.539, 4.218, 20.536], [8.545, 1.49, 20.342], [10.289, 5.335, 20.829], [1.542, 6.737, 20.346], [6.79, 0.084, 20.828], [8.413, 0.658, 16.452], [3.289, 3.902, 22.357], [8.492, 4.735, 16.381], [6.788, 5.335, 20.829], [3.289, 0.084, 20.835], [0.244, 5.486, 17.994], [1.578, 0.404, 16.723], [1.254, 4.665, 14.985], [3.379, 5.449, 18.807], [10.218, 0.25, 18.644], [1.542, 9.464, 20.537], [8.541, 8.002, 21.926], [6.792, 0.24, 18.62], [3.289, 6.71, 22.301], [10.29, 1.46, 22.301], [5.037, 4.216, 20.535], [3.284, 0.718, 18.648], [6.79, 9.151, 22.354], [6.937, 9.804, 14.605], [4.88, 0.291, 12.654], [4.833, 3.231, 16.926], [9.502, 2.876, 14.698], [0.348, 1.086, 12.931], [3.155, 4.733, 11.934], [2.139, 9.692, 12.786], [5.023, 0.373, 16.756], [3.386, 8.179, 18.579], [2.78, 2.074, 14.954], [1.848, 0.278, 14.426], [1.598, 5.376, 13.069], [8.578, 2.339, 12.356], [4.37, 7.147, 14.943], [8.825, 0.692, 14.177]]}, "notes_on_the_results": {"known_limit": "Where our DFT code holds a lanthanide's 4f shell in the core, it uses pslibrary's PAW files with an added f projector. That projector was set by agreement with VASP, so a repeat in VASP isn't wholly independent. "}, "run_times": ["melt and quench of 2 cells with the learned potential PET-MAD, 64 runs (155 atoms): 1,913 to 5,503 s each on 4 vCPUs (AMD EPYC, Intel Xeon).", "r²SCAN relaxation in our DFT code, 128 runs (155 atoms): 96 to 713 s each on 16 vCPUs (AMD EPYC, Intel Xeon).", "HSE06 single point in our DFT code, 4 runs (155 atoms): 552 to 812 s each on 16 vCPUs (AMD EPYC)."]}